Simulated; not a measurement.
{"formula": "TaW", "space_group": "Pm-3m", "property": "surface energy and work function", "of": {"face": "(1 0 0)", "terminations": ["Ta, with W at 1.61 Å beneath it as cut", "W, with Ta at 1.61 Å beneath it as cut"]}, "method": {"name": "r²SCAN on a slab", "program": "dft", "known_error": "In our r²SCAN tests, work functions were 0.2 eV too low on average and up to 0.7 (37 faces of 16 crystals), and five elements' mean surface energies within 21% of measurement; compounds' are untested."}, "notes": ["The surface stress is rough: in our test on one face of a metal, it went from 0.8 to 1.9 N/m with the mesh and the thickness.", "The cut breaks 38.4 Ta–W (2.79 Å), 9.6 Ta–Ta (3.23 Å) and 9.6 W–W (3.23 Å) bonds per nm², for the two new faces together.", "The slab's two sides differ, so its energy and stress are their means, and any pair of numbers is in the order of the terminations.", "The slab is bare and stoichiometric. A learned potential (PET-OMat) chose its cut and starting positions, from which r²SCAN relaxed it, with its middle held. A reconstruction may have been missed, and no other thickness was tried.", "The values leave out spin–orbit coupling."], "structure": {"cell": {"a": 3.227}, "sites": [["Ta", "1a", 0, 0, 0], ["W", "1b", 0.5, 0.5, 0.5]], "relaxed_in": "r²SCAN", "starting_structure": "a calculated one from the Open Quantum Materials Database", "slab": {"atoms": 10, "thickness_A": 16.1, "surface_cell": {"a": 3.23, "b": 3.23, "gamma": 90.0}}}, "values": {"mean_surface_energy_J_per_m2": 3.81, "work_function_eV": [4.01, 4.05], "mean_tensile_surface_stress_averaged_over_directions_N_per_m": 0.9, "outer_atoms_move_out_from_slab_middle_A": [{"Ta": -0.15}, {"W": -0.17}]}, "ground_state": {"method": "r²SCAN", "program": "dft", "energy_above_hull_meV_per_atom": 9, "magnetic_order": "none"}, "notes_on_the_results": {"notes": ["Another cut of this face gives 3.86 J/m².", "The remaining notes are on the crystal's structure and ground state.", "The crystal lies 9 meV per atom above another structure of this formula, one from OQMD in space group Imma."]}, "run_times": {"this_property": ["The learned potential PET-OMat, first guess at the structure, which DFT may not use (2 atoms): 10 s on 4 vCPUs (AMD EPYC).", "The learned potential PET-OMat, screening and relaxations of candidate slabs, 3 runs (at most 112 atoms): from 26 s (1 face) to 49 s (7 faces) on 16 vCPUs (AMD EPYC), summing to 1.7 min.", "r²SCAN relaxation in a fixed cell, 5 runs (cell with vacuum): from 15 s (10 atoms, 144 k-points, 5 steps) to 34 s (32 atoms, 40 k-points, 5 steps) on 16 vCPUs (AMD EPYC), summing to 1.9 min.", "r²SCAN single point, 3 runs (cell with vacuum): from 19 s (14 atoms, 204 k-points) to 43 s (32 atoms, 84 k-points) on 16 vCPUs (AMD EPYC), summing to 90 s.", "r²SCAN single point, 7 runs: from 12 s (2 atoms, 6,069 k-points) to 49 s (4 atoms, 2,940 k-points) on 4 vCPUs (AMD EPYC), summing to 3.5 min.", "Together these used 96 vCPU-minutes.", "These runs were for 5 cuts of its faces together."]}}